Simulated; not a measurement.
{"material": "PtSSe (Se–Pt–S from the bottom) on PtS₂, parallel", "series": ["One layer on PtS₂, parallel, on a common lattice: the upper layer changes", "PtSSe (Se–Pt–S from the bottom) on one layer, parallel, on a common lattice: the lower layer changes"], "method": "Plane-wave PAW DFT in VASP, with static nuclei and a dipole correction, for a free-standing stack. It's relaxed in r²SCAN+rVV10 at 400 eV and 12×12 k-points, and again in each of rev-vdW-DF2, optB86b-vdW and LDA, on that method's own lattice. The layers are strained to one lattice, at which their tensions cancel, so there is no moiré. HSE06-D3(BJ) gives single points on the r²SCAN+rVV10 structures, at 350 eV and 9×9 k-points. Levels are generalised Kohn–Sham ones, on the mesh and the lines of symmetry, or for HSE06 on its mesh and at the main method's edges and valleys. Spin–orbit coupling is left out unless it's named, and starts with spin were tried in r²SCAN+rVV10. Each layer's type of structure is assumed, and it may never have been made in that form. The whole upper layer is shifted along the cell's long diagonal, and at each shift only its mean place in the plane is held. Each stacking keeps its symmetry, which in the hollows is threefold. Barriers and stresses are read from a Fourier series through those energies and slopes. Real bilayers switch by moving their walls, so the barrier gives no coercive field. The FFT grids are set by hand, so that compared runs share them, and VASP warns wherever one is under its accurate size.", "definitions": "In the eclipsed stacking the facing anions lie over each other, and the hollow ones are a third and two thirds of the cell's long diagonal from it. A stacking's letters are its planes' sites from the bottom, with capitals for the anions and a space between layers. Two layers are parallel if the sites run the same way from the first plane of each to its second. The binding energy is against the layers alone on the same lattice, per area of one interface, and a spacing is between the facing planes of atoms. The potential's step is the electrostatic potential in the vacuum above less that below, and so is positive where the dipole points up. An electron's vacuum level is that much higher below than above. The polarisation is the dipole per area, which is ε₀ times the step. The moved electrons are those that cross the middle of a gap as the layers are put together.", "known_errors": ["Against measurements, r²SCAN+rVV10's mean absolute error, as a share of their mean, is 16% for the steps of BN's and four dichalcogenides' parallel stacks of 2 to 6 layers (chiefly Wang et al., arXiv:2108.07659, and Cao et al., arXiv:2407.20303; 14 values, mostly too low; 18% in changes between like cases, with 13 of 16 the right way; mark met); 2.8% for a BN bilayer's steps up to 1.7 GPa (arXiv:2609.30491; 5 values, mostly too high; 13% in changes between like cases, with 10 of 10 the right way; mark met); 6% for the splittings at K between the layers of WSe₂ (2 values; 36% in changes between like cases, with 1 of 1 the right way; mark met); 7% for bilayers' shear modes (10 values, mostly too low; 29% in changes between like cases, with 4 of 4 the right way; mark met); 6% for their breathing modes (7 values, mostly too low; 48% in changes between like cases, with 5 of 5 the right way; mark met); 51% for a shear wall's width in WS₂ (Weston et al., arXiv:1911.12664, who don't define it; 1 value, too high; mark missed); 0.3% for hexagonal layers' lattice constants, against their bulk crystals' (11 values, mostly too high; 2.2% in changes between like cases, with 53 of 53 the right way; mark met); 1.6% for the distances between layers' middles, against their bulk crystals' (13 values, mostly too high; 3.4% in changes between like cases, with 67 of 67 the right way; mark met). The marks are our own, and were set beforehand.", "Barriers and binding energies weren't checked against measurements. In an early sample of these bilayers, the bridge's energy differs from the RPA's by 6% (40 cases, and 30% at worst) in r²SCAN+rVV10, and by 77% (40 cases, mostly above, and 124% at worst) in HSE06-D3(BJ). Neither the RPA nor HSE06-D3(BJ) has its own spacings, on which that energy depends steeply.", "The LDA has no long-range dispersion. Its binding energies in an early sample of bilayers differ from r²SCAN+rVV10's by 34% (144 cases, mostly below, and 50% at worst).", "In an early sample, Quantum ESPRESSO differs from VASP by 7% (47 cases, mostly below, and at worst −9.9 against +1.9 mV) in the step, and 11% (56 cases, mostly below, and 18% at worst) in the bridge's energy. Each such percentage is the sum of the differences' sizes over the sum of the values'. A later case can differ by more than the sample's worst.", "A Janus layer's own step differs between the codes through Quantum ESPRESSO's potentials, which were made for PBE. In one MoSSe layer its step is 11% under VASP's with PseudoDojo's and 5% over with SG15's, while harder potentials move VASP's by under 2%.", "Band edges and gaps weren't checked against measurements. These methods' gaps, HSE06's included, are usually under a free layer's quasiparticle gap."], "layers_from_the_bottom": [{"layer": "PtS₂", "structure": "octahedral (T)", "r²SCAN+rVV10": {"own_lattice_constant_A": 3.527, "strain_percent": 1.06, "size_of_its_own_step_V": 0.0}}, {"layer": "PtSSe (Se–Pt–S from the bottom)", "structure": "octahedral (T)", "r²SCAN+rVV10": {"own_lattice_constant_A": 3.607, "strain_percent": -1.16, "size_of_its_own_step_V": 0.736}}], "symmetry": "The two hollow stackings aren't related by symmetry, so they can differ in energy, and their dipoles needn't be opposite.", "lattice_constant_A": {"r²SCAN+rVV10": 3.565, "rev-vdW-DF2": 3.585, "optB86b-vdW": 3.582, "LDA": 3.555}, "binding_energy_in_the_lower_hollow_meV_per_A2": {"r²SCAN+rVV10": 19.22, "LDA": 17.58}, "stackings": {"first hollow": {"sites": "AbC AbC", "spacing_A": {"r²SCAN+rVV10": 2.925, "rev-vdW-DF2": 2.676, "optB86b-vdW": 2.695, "LDA": 2.352}, "potential's_step_mV": {"r²SCAN+rVV10": -543.7, "rev-vdW-DF2": -460.3, "optB86b-vdW": -467.9, "LDA": -405.0, "HSE06-D3(BJ)": -646.7}, "upward_force_left_on_the_upper_layer_eV_per_A_per_cell": {"HSE06-D3(BJ)": -0.139}, "electrons_moved_up_1e12_per_cm2": {"r²SCAN+rVV10": [-6.17]}, "shear_mode_of_rigid_layers_per_cm": {"r²SCAN+rVV10": 19.5, "rev-vdW-DF2": 25.4, "optB86b-vdW": 24.8, "LDA": 36.3}, "breathing_mode_of_rigid_layers_per_cm": {"r²SCAN+rVV10": 23.7, "rev-vdW-DF2": 24.9, "optB86b-vdW": 24.5, "LDA": 32.9}, "gap_eV": {"r²SCAN+rVV10": 1.152, "rev-vdW-DF2": 0.776, "rev-vdW-DF2 with spin–orbit coupling": 0.733, "optB86b-vdW": 0.805, "LDA": 0.549, "HSE06": 1.637}, "valence_and_conduction_edges_against_the_vacuum_above_eV": {"r²SCAN+rVV10": [-6.452, -5.3], "rev-vdW-DF2": [-6.187, -5.411], "rev-vdW-DF2 with spin–orbit coupling": [-6.134, -5.401], "optB86b-vdW": [-6.162, -5.356], "LDA": [-5.881, -5.332], "HSE06": [-6.769, -5.132]}, "their_places": {"r²SCAN+rVV10": ["0.23 of the way from Γ to K, with 35% and 65% on the layers from the bottom", "0.50 of the way from Γ to M, with 75% and 25% on the layers from the bottom"], "rev-vdW-DF2 with spin–orbit coupling": ["0.23 of the way from Γ to K, with 33% and 67% on the layers from the bottom", "0.50 of the way from Γ to M, with 69% and 31% on the layers from the bottom"], "HSE06": ["0.23 of the way from Γ to K, with 36% and 64% on the layers from the bottom", "0.50 of the way from Γ to M, with 78% and 22% on the layers from the bottom"]}}, "second hollow": {"sites": "AbC BcA", "energy_over_the_first_hollow_meV_per_cell": {"r²SCAN+rVV10": 9.44, "optB86b-vdW": 29.13, "LDA": 65.75, "HSE06-D3(BJ)": 42.92}, "spacing_A": {"r²SCAN+rVV10": 3.13, "rev-vdW-DF2": 3.047, "optB86b-vdW": 3.05, "LDA": 2.944}, "potential's_step_mV": {"r²SCAN+rVV10": -592.3, "rev-vdW-DF2": -532.7, "optB86b-vdW": -540.5, "LDA": -500.1, "HSE06-D3(BJ)": -688.5}, "upward_force_left_on_the_upper_layer_eV_per_A_per_cell": {"HSE06-D3(BJ)": -0.123}, "electrons_moved_up_1e12_per_cm2": {"r²SCAN+rVV10": [-4.13]}, "shear_mode_of_rigid_layers_per_cm": {"r²SCAN+rVV10": 14.2, "rev-vdW-DF2": 13.6, "optB86b-vdW": 13.6, "LDA": 13.6}, "breathing_mode_of_rigid_layers_per_cm": {"r²SCAN+rVV10": 28.4, "rev-vdW-DF2": 28.9, "optB86b-vdW": 28.8, "LDA": 30.4}, "gap_eV": {"r²SCAN+rVV10": 1.263, "rev-vdW-DF2": 1.009, "rev-vdW-DF2 with spin–orbit coupling": 0.916, "optB86b-vdW": 1.026, "LDA": 0.983, "HSE06": 1.703}, "valence_and_conduction_edges_against_the_vacuum_above_eV": {"r²SCAN+rVV10": [-6.577, -5.314], "rev-vdW-DF2": [-6.444, -5.435], "rev-vdW-DF2 with spin–orbit coupling": [-6.336, -5.421], "optB86b-vdW": [-6.405, -5.379], "LDA": [-6.35, -5.367], "HSE06": [-6.846, -5.143]}, "their_places": {"r²SCAN+rVV10": ["0.23 of the way from Γ to K, with 16% and 84% on the layers from the bottom", "0.50 of the way from Γ to M, with 82% and 18% on the layers from the bottom"], "rev-vdW-DF2 with spin–orbit coupling": ["0.27 of the way from Γ to M, with 10% and 90% on the layers from the bottom", "0.50 of the way from Γ to M, with 78% and 22% on the layers from the bottom"], "HSE06": ["Γ, with 0% and 100% on the layers from the bottom", "0.50 of the way from Γ to M, with 84% and 16% on the layers from the bottom"]}}, "bridge": {"sites": "midway between the hollows", "energy_over_the_first_hollow_meV_per_cell": {"r²SCAN+rVV10": 23.67, "LDA": 72.75, "HSE06-D3(BJ)": 58.69}, "spacing_A": {"r²SCAN+rVV10": 3.184, "LDA": 2.926}, "potential's_step_mV": {"r²SCAN+rVV10": -591.6, "LDA": -491.2, "HSE06-D3(BJ)": -689.4}, "upward_force_left_on_the_upper_layer_eV_per_A_per_cell": {"HSE06-D3(BJ)": -0.123}}, "eclipsed": {"sites": "AbC CaB", "energy_over_the_first_hollow_meV_per_cell": {"r²SCAN+rVV10": 88.07, "optB86b-vdW": 107.98, "LDA": 136.89, "HSE06-D3(BJ)": 177.63}, "spacing_A": {"r²SCAN+rVV10": 3.773, "rev-vdW-DF2": 3.667, "optB86b-vdW": 3.665, "LDA": 3.629}, "potential's_step_mV": {"r²SCAN+rVV10": -663.4, "rev-vdW-DF2": -610.1, "optB86b-vdW": -619.0, "LDA": -590.5, "HSE06-D3(BJ)": -748.2}, "upward_force_left_on_the_upper_layer_eV_per_A_per_cell": {"HSE06-D3(BJ)": -0.101}}}, "sliding_between_the_hollows": {"change_in_the_step_from_the_first_to_the_second_mV": {"r²SCAN+rVV10": -48.6, "rev-vdW-DF2": -72.4, "optB86b-vdW": -72.6, "LDA": -95.2, "HSE06-D3(BJ)": -41.7}, "half_the_change_in_polarisation_pC_per_m": {"r²SCAN+rVV10": 0.215, "rev-vdW-DF2": 0.32, "optB86b-vdW": 0.321, "LDA": 0.421, "HSE06-D3(BJ)": 0.185}, "methods_agree_on_that_change's_sign": "yes", "methods_agree_on_the_lower_hollow": "yes", "barrier_from_the_lower_hollow_meV_per_cell": {"r²SCAN+rVV10": 23.68, "LDA": 73.86}, "barrier_from_the_lower_hollow_meV_per_A2": {"r²SCAN+rVV10": 2.152, "LDA": 6.747}, "barrier_from_the_higher_hollow_meV_per_cell": {"r²SCAN+rVV10": 14.24, "LDA": 8.1}, "largest_shear_stress_out_of_the_lower_hollow_MPa": {"r²SCAN+rVV10": 544.0, "optB86b-vdW": 848.0, "LDA": 1729.0}}, "r²SCAN+rVV10_along_the_long_diagonal": {"shift_from_the_eclipsed_stacking_A": [0.0, 1.029, 2.058, 2.573, 3.087, 3.602, 4.116, 5.145], "energy_meV_per_cell": [88.07, 59.6, 0.0, 14.08, 23.67, 17.65, 9.44, 58.71], "spacing_A": [3.773, 3.481, 2.925, 3.062, 3.184, 3.173, 3.13, 3.489], "potential's_step_mV": [-663.4, -629.0, -543.7, -567.6, -591.6, -596.0, -592.3, -633.6]}, "r²SCAN+rVV10_structure_in_the_first_hollow": {"cell_A": [[3.0872, -1.7824, 0.0], [3.0872, 1.7824, 0.0], [0.0, 0.0, 23.0]], "fractional_positions": {"S": "0.0000 0.0000 0.3261; 0.6667 0.6667 0.4327; 0.6667 0.6667 0.6739", "Pt": "0.3333 0.3333 0.3797; 0.3333 0.3333 0.6195", "Se": "0.0000 0.0000 0.5599"}}, "run_times": ["r²SCAN+rVV10 relaxation in VASP, 15 runs (3 to 6 atoms): 47 to 478 s each on 8 vCPUs (AMD EPYC, Intel Xeon).", "r²SCAN+rVV10 relaxation in VASP, 6 runs (6 atoms): 225 to 501 s each on 16 vCPUs (AMD EPYC, Intel Xeon).", "r²SCAN+rVV10 single point and bands in VASP, 2 runs (6 atoms): 104 s each on 16 vCPUs (AMD EPYC, Intel Xeon).", "r²SCAN+rVV10 single points in VASP, 2 runs (6 atoms): 337 to 532 s each on 8 vCPUs (AMD EPYC).", "rev-vdW-DF2 relaxation in VASP, 18 runs (3 to 6 atoms): 35 to 431 s each on 8 vCPUs (AMD EPYC, Intel Xeon).", "rev-vdW-DF2 single point and bands in VASP, 2 runs (6 atoms): 121 to 197 s each on 8 vCPUs (AMD EPYC).", "rev-vdW-DF2 single point and bands with spin–orbit coupling in VASP, 2 runs (6 atoms): 271 to 305 s each on 16 vCPUs (AMD EPYC, Intel Xeon).", "rev-vdW-DF2 single points in VASP, 2 runs (6 atoms): 206 to 237 s each on 8 vCPUs (AMD EPYC, Intel Xeon).", "optB86b-vdW relaxation in VASP, 18 runs (3 to 6 atoms): 25 to 334 s each on 8 vCPUs (AMD EPYC, Intel Xeon).", "optB86b-vdW single point and bands in VASP, 2 runs (6 atoms): 67 to 112 s each on 8 vCPUs (AMD EPYC).", "optB86b-vdW single points in VASP, 2 runs (6 atoms): 258 to 509 s each on 8 vCPUs (AMD EPYC).", "LDA relaxation in VASP, 18 runs (3 to 6 atoms): 20 to 262 s each on 8 vCPUs (AMD EPYC, Intel Xeon).", "LDA single point and bands in VASP, 2 runs (6 atoms): 48 s each on 8 vCPUs (Intel Xeon).", "LDA single points in VASP, 2 runs (6 atoms): 223 to 227 s each on 8 vCPUs (AMD EPYC).", "HSE06-D3(BJ) single point in VASP, 4 runs (6 atoms): 785 to 2,123 s each on 32 vCPUs (AMD EPYC, Intel Xeon).", "r²SCAN+rVV10 single points with spin in VASP, 2 runs (6 atoms): 445 to 587 s each on 8 vCPUs (AMD EPYC).", "r²SCAN+rVV10 single points of the layers, together and alone, in VASP, 2 runs (6 atoms): 149 to 205 s each on 8 vCPUs (AMD EPYC)."]}